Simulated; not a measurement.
{"formula": "Ag2Au3Ge", "space_group": "Cmmm", "property": "Bader charges", "method": {"name": "r²SCAN, with Bader's analysis of the density", "program": "our DFT code", "known_error": "In our tests on over 100 crystals, our DFT code's and VASP's mean charges of an element differed by 0.01 e in the median, and by about 0.3 e at most, in perchlorates, where our DFT code's match a calculation with all the electrons."}, "notes": ["A Bader charge is not an oxidation state: in a salt it's usually smaller, and in an alloy it also counts how the atoms share the space.", "Our own script averages the atoms' charges, and gives any maximum of the density on a bond between two like atoms of a non-metal or metalloid to those atoms.", "Electrons between the atoms, as in an electride, count as an atom's unless the density has a maximum there.", "The values leave out spin–orbit coupling."], "structure": {"cell": {"a": 4.798, "b": 14.481, "c": 3.052}, "sites": [["Ag", "4i", 0, 0.3216, 0], ["Au", "2c", 0.5, 0, 0.5], ["Au", "4j", 0, 0.1552, 0.5], ["Ge", "2a", 0, 0, 0]], "relaxed_in": "r²SCAN", "starting_structure": "a calculated one from the Alexandria database"}, "values": {"mean_charges_e": {"Ag": 0.23, "Au": -0.31, "Ge": 0.47}, "mean_basin_volumes_Å3": {"Ag": 16.1, "Au": 19.7, "Ge": 14.6}}, "ground_state": {"method": "r²SCAN", "program": "our DFT code", "energy_above_hull_meV_per_atom": 107, "magnetic_order": "none"}, "run_times": {"this_property": ["Our DFT code, r²SCAN single point with Bader charges (6 atoms, 840 k-points): 23 s on 4 vCPUs (AMD EPYC)."]}}